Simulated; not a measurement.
{"formula": "AgZn3GaS5", "space_group": "P1", "property": "Pockels effect", "method": {"name": "r²SCAN perturbation theory for χ⁽²⁾, the Raman tensors, the Born charges and the vibrations at Γ, in a clamped cell at 0 K and at low optical frequency", "program": "The DFT code, with our own scripts for combining those by Veithen, Gonze and Ghosez's formula", "known_error": "In our tests on ten bulk crystals with gaps over 1.5 eV in r²SCAN, a main entry was typically 16% from the measured one and 0.6 to 1.3 times it, but three or four times off against films of AlN and GaN, and other entries were rougher."}, "notes": ["r is in Voigt's notation, with x along a, y along b and z normal to both. Symmetry gives the entries that aren't listed, and all change sign in the inverted crystal.", "Each largest value is over all polarisations of the light and directions of the field. The field's sense, which isn't given, is the one that makes r positive, and its parts' signs follow that.", "A field E changes the refractive index n by −n³rE/2.", "The electrons' and the ions' parts are given for the six largest entries only.", "The remaining notes are on the crystal's structure and ground state.", "r²SCAN puts Cu's and Ag's filled d levels too high, so such a compound's gap is typically 0.6 to 1.1 eV too narrow, and can close."], "values": {"largest_r_pm_per_V": 2.52, "largest_n3r_pm_per_V": 35.0, "largest_n3r_over_the_permittivity_along_the_field_pm_per_V": 3.95, "of_the_largest_r": {"light_polarised": "along a", "field": "at θ = 89° from z and φ = 2° from x", "electrons_part_pm_per_V": 1.73, "ions_part_pm_per_V": 0.79, "clamped_permittivity_along_the_field": 8.87, "vibrations_that_give_most": [{"frequency_cm-1": 248, "part_pm_per_V": 0.26, "kinetic_energy": "75% on S and 17% on Zn"}, {"frequency_cm-1": 249, "part_pm_per_V": 0.19, "kinetic_energy": "80% on S and 11% on Zn"}]}, "r_pm_per_V": {"r11": 2.52, "r21": -1.18, "r31": -1.16, "r53": -1.1, "r62": -1.06, "r22": 0.28, "r23": -0.19, "r32": 0.18, "r42": -0.17, "r43": 0.14, "r61": 0.08, "r12": 0.07, "r51": 0.07, "r33": -0.04, "r13": 0.03, "r63": 0.01, "r52": 0.01, "r41": 0.01}, "electrons_parts_pm_per_V": {"r11": 1.73, "r21": -0.63, "r31": -0.66, "r53": -0.65, "r62": -0.62, "r22": 0.21}, "ions_parts_pm_per_V": {"r11": 0.79, "r21": -0.55, "r31": -0.5, "r53": -0.46, "r62": -0.44, "r22": 0.07}, "refractive_indices_for_light_polarised": {"at θ = 65° from z and φ = 92° from x": 2.376, "at θ = 25° from z and φ = −83° from x": 2.38, "at θ = 88° from z and φ = −177° from x": 2.404}}, "structure": {"cell": {"a": 6.339, "b": 6.667, "c": 10.193, "alpha": 70.97, "beta": 90, "gamma": 89.96}, "sites": [["Ag", "1a", 0, 0, 0], ["Ag", "1a", 0.4981, 0.1329, 0.4015], ["Zn", "1a", 0.0056, 0.7866, 0.407], ["Zn", "1a", 0.0064, 0.4077, 0.1982], ["Zn", "1a", 0.497, 0.3434, 0.9973], ["Zn", "1a", 0.5087, 0.9243, 0.8072], ["Zn", "1a", 0.512, 0.5241, 0.6027], ["Zn", "1a", 1.0029, 0.596, 0.8029], ["Ga", "1a", 0.0052, 0.1915, 0.6002], ["Ga", "1a", 0.5057, 0.7268, 0.2027], ["S", "1a", 0.1007, 0.1283, 0.4016], ["S", "1a", 0.1356, 0.5154, 0.6051], ["S", "1a", 0.1349, 0.3567, 1.0011], ["S", "1a", 0.1393, 0.9303, 0.784], ["S", "1a", 0.1457, 0.7206, 0.2161], ["S", "1a", 0.6025, 0.9985, 0.0085], ["S", "1a", 0.6338, 0.6, 0.7976], ["S", "1a", 0.6369, 0.7737, 0.4], ["S", "1a", 0.6377, 0.4181, 0.1877], ["S", "1a", 0.6456, 0.1926, 0.6179]], "relaxed_in": "r²SCAN", "starting_structure": "a calculated one from the Materials Project"}, "ground_state": {"method": "r²SCAN", "program": "dft", "energy_above_hull_meV_per_atom": 13, "magnetic_order": "none"}, "notes_on_the_results": {"notes": ["The electrons' response keeps r²SCAN's own gap, which is about 2.2 eV on its k-mesh, though a mesh can miss the band edges. The cell is clamped, as above its acoustic resonances, so the part that a piezoelectric strain adds is left out.", "The product n³r is largest for about the same light and field as r.", "The ratio of n³r to the clamped permittivity along the field is largest for about the same light and field as r."]}, "run_times": {"this_property": ["r²SCAN DFPT Raman tensors and χ⁽²⁾ with their ground state (20 atoms, 48 k-points, 144-point k-mesh for the density and further k-points of its own for the field's response): 18 min on 16 vCPUs (AMD EPYC).", "r²SCAN DFPT Γ-point phonons, permittivity and Born charges with their ground state (20 atoms, 36 k-points, further k-points of its own for the field's response): 3.8 min on 16 vCPUs (AMD EPYC).", "Together these used 5.9 vCPU-hours."]}}